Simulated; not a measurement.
{"formula": "CaY2Mg9", "space_group": "R-3m", "property": "orbital make-up of the electronic states", "method": {"name": "r²SCAN, with Löwdin's projections of the states", "program": "our DFT code", "known_error": "In our tests on 61 crystals, our DFT code and VASP agreed within 0.05 eV on a centre and 1 point on a share nine times in ten, but another choice of orbitals often changes a share by 10 to 60% of itself, and typically moves a centre by 0.1 eV, or by 0.3 for an early metal's d and 0.7 for a metal's p."}, "notes": ["Our DFT code projects the states on free atoms' orbitals, made orthogonal by Löwdin's method, and our own script averages over energy, so counts and shares are approximate.", "A shell's centre is the mean energy of the middle 80% of its filled states, over all its element's atoms, and its marks are the means around their 10% and 90% points. Its count includes its share of the bonds, so a formally empty shell has one too.", "Energies are from the Fermi level, and states are counted down to −17 eV. A shell may have gaps between its marks, so its centre is a mean and needn't be a level. Weight in a distant band can pull a mark far out, and the centre too.", "Densities of states are of both spins, and are converged to about 5%, except beside narrow peaks and in dips. Those at the Fermi level are averaged over about 0.1 eV, so beside a steep edge they take in its tail.", "The empty d shell of Ca is projected on for the shares, and not for the counts.", "The d shells of Ca and Y are wide enough to take in part of the neighbours' states, so their weight in the filled states and at the Fermi level can be too high."], "caution": "Some of these results are doubtful; see the notes after them.", "structure": {"cell": {"a": 6.086, "c": 29.463}, "sites": [["Ca", "3a", 0, 0, 0], ["Y", "6c", 0, 0, 0.1461], ["Mg", "3b", 0, 0, 0.5], ["Mg", "6c", 0, 0, 0.3344], ["Mg", "18h", 0.1642, 0.8358, 0.2483]], "relaxed_in": "r²SCAN", "starting_structure": "a calculated one from the Alexandria database"}, "values": {"filled_shells": {"Y 4d": {"electrons_per_atom": 2.5, "centre_eV": -1.05, "lower_mark_eV": -3.0, "upper_mark_eV": -0.1}}, "states_at_the_fermi_level_per_eV_per_atom": 0.72, "mean_states_per_eV_per_atom_in_ranges_from_the_fermi_level": {"−1.5 to 0 eV": 0.59, "−0.3 to 0 eV": 0.73, "0 to 0.3 eV": 0.72, "0 to 1.5 eV": 0.54}, "shares_at_the_fermi_level_percent": {"Y 4d": 44, "Ca 3d": 9, "the rest": 47}, "states_at_the_fermi_level_per_eV_per_atom_of_its_element": {"Ca 3d": 0.78, "Y 4d": 1.91}}, "ground_state": {"method": "r²SCAN", "program": "our DFT code", "energy_above_hull_meV_per_atom": 30, "magnetic_order": "ferromagnetic", "kind_of_order_is_decided_in_this_method": false}, "notes_on_the_results": {"notes": ["Within 1.5 eV of the Fermi level the density of states, per eV and atom and averaged over about 0.1 eV, is highest (0.75) at −0.20 eV. It stays above half of that from −1.53 to +1.03 eV, which reaches beyond those 1.5 eV. Within 1.5 eV of the Fermi level it is lowest (0.30) at +1.15 eV.", "The rest of the states lies in shells that aren't named, such as most elements' outer s, or in no orbital, as between the atoms. At the Fermi level it is so large that the named shells are a poor description. Most metals' empty p shells aren't projected on, so their neighbours' counts and shares take in part of that weight.", "The remaining notes are on the crystal's structure and ground state.", "The magnetic order is undecided, since the lowest states are too close to rank with confidence. DFT often gives a metal weak moments that the real one lacks, so this one's may not be real."]}, "run_times": {"this_property": ["Our DFT code, r²SCAN single point with density of states, 2 runs (12 atoms, 7×7×7 k-mesh, 13×13×13 k-mesh for the density of states, spin-polarised): 80 to 85 s each on 16 vCPUs (AMD EPYC).", "Of these, the runs added for the analysis of the shells (methods run: r²SCAN) used 23 vCPU-minutes.", "Of these, the runs added for the analysis of the Fermi level (methods run: r²SCAN) used 21 vCPU-minutes.", "A calculation may also rest on runs that weren't added for it."]}}